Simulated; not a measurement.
{"formula": "La6CoPd2", "space_group": "P2_1/c", "property": "Bader charges", "method": {"name": "r²SCAN, with Bader's analysis of the density", "program": "our DFT code", "known_error": "In our tests on over 100 crystals, our DFT code's and VASP's mean charges of an element differed by 0.01 e in the median, and by about 0.3 e at most, in perchlorates, where our DFT code's match a calculation with all the electrons."}, "notes": ["Sites are numbered by element in the order of the structure's list, and are given only where an element's atoms differ by 0.05 e or more.", "A Bader charge is not an oxidation state: in a salt it's usually smaller, and in an alloy it also counts how the atoms share the space.", "Our own script averages the atoms' charges, and gives any maximum of the density on a bond between two like atoms of a non-metal or metalloid to those atoms.", "Electrons between the atoms, as in an electride, count as an atom's unless the density has a maximum there.", "The remaining notes are on the crystal's structure and ground state.", "r²SCAN puts the magnetic metals Cr, Fe and Co too low in energy beside many of their compounds, so one that has been made can seem unstable, most of all where that element is among its competing phases."], "caution": "The crystal's structure or ground state is in some doubt; see the notes after the results.", "structure": {"cell": {"a": 6.89, "b": 7.539, "c": 12.288, "beta": 120.7}, "sites": [["La", "4e", 0.1029, 0.0414, 0.2501], ["La", "4e", 0.2439, 0.68, 0.0707], ["La", "4e", 0.3694, 0.1757, 0.0613], ["Co", "2a", 0, 0, 0], ["Pd", "4e", 0.3234, 0.1117, 0.7703]], "relaxed_in": "r²SCAN", "starting_structure": "a calculated one from the Alexandria database"}, "values": {"mean_charges_e": {"La": 0.86, "Co": -1.55, "Pd": -1.81}, "charges_of_unlike_sites_e": {"La1": 0.86, "La2": 0.82, "La3": 0.9}, "mean_basin_volumes_Å3": {"La": 30.6, "Co": 23.6, "Pd": 33.6}}, "ground_state": {"method": "r²SCAN", "program": "our DFT code", "energy_above_hull_meV_per_atom": 38, "magnetic_order": "ferromagnetic", "kind_of_order_is_decided_in_this_method": false}, "notes_on_the_results": {"notes": ["The remaining notes are on the crystal's structure and ground state.", "The magnetic order is undecided, since a rougher run with opposed spins, which are slight within the atomic spheres, ended near or below parallel spins and wasn't followed up. DFT often gives a metal weak moments that the real one lacks, so this one's may not be real."]}, "run_times": {"this_property": ["Our DFT code, r²SCAN single point with Bader charges, 2 runs (18 atoms, 168 k-points, spin-polarised): 3.1 to 6.3 min each on 16 vCPUs (AMD EPYC)."]}}